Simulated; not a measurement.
{"formula": "Ag2Ga2Se3S", "space_group": "C2", "property": "point defect", "of": {"defect": "N on S's site"}, "method": {"name": "r²SCAN supercell at one k-point, searched from several starting structures in PBEsol, corrected for its size, and set against HSE06's band edges", "program": "VASP 6.6.1, with our DFT code for the band edges and the permittivity, and pydefect 0.10.1 for the correction", "known_error": "Twenty-four acceptors' levels were 0.26 eV from measured ones on average, and mostly too deep; formation energies were 0.5 eV off for Schottky and Frenkel pairs, nearly all in halides, and a like calculation of neutral oxygen vacancies was 0.8 eV off."}, "notes": ["Charges from +1 to −1 were calculated, in a supercell of 48 atoms whose images lie 10.9 Å apart. There, at one mean-value k-point, away from Γ, VASP relaxed eight defect structures with PBEsol, and then, with r²SCAN, the best at each charge that the defect held. A relaxation stops, often at its first step in the second functional, once it is predicted to gain under 4 meV more in the first or 8 meV in the second, and that gain is counted. One that runs out of steps may have up to 50 meV left. The size correction (after Kumagai and Oba) uses a static permittivity of 10.1 to 10.4 by axis.", "N₂ is taken as no richer than at 1000 K and 1 bar, and all else is at 0 K.", "The remaining notes are on the crystal's structure and ground state.", "r²SCAN puts Cu's and Ag's filled d levels too high, so such a compound's gap is typically 0.6 to 1.1 eV too narrow, and can close."], "caution": "Some of these results are doubtful; see the notes after them.", "structure": {"cell": {"a": 12.29, "b": 6.011, "c": 5.883, "beta": 118.43}, "sites": [["Ag", "4c", 0.1139, 0, 0.8276], ["Ga", "4c", 0.1246, 0.4961, 0.3764], ["Se", "2a", 0, 0.7206, 0], ["Se", "4c", 0.2429, 0.2359, 0.2699], ["S", "2b", 0, 0.3002, 0.5]], "relaxed_in": "r²SCAN", "starting_structure": "a calculated one from the Materials Project"}, "values": {"host_band_gap_eV": 1.64, "stable_charges": [0, -1], "transition_levels": [{"charges": "0/-1", "above_valence_band_eV": 0.53, "below_conduction_band_eV": 1.11}], "formation_energy_with_fermi_level_at_valence_band_top_eV": {"+1": 3.35, "0": 2.67, "-1": 3.2}, "formation_energy_with_fermi_level_in_mid_gap_eV": 2.38, "growth_for_these_energies": {"favours_the_defect": "most", "chemical_potentials_from_elements_at_0_K_eV": {"N": -1.03, "S": -0.96}, "in_equilibrium_with": ["elemental Ag", "N₂ gas at 1000 K and 1 bar", "solid AgGaSe₂ from the Materials Project", "solid GaSe from the Materials Project"]}, "unpaired_electrons": {"0": 1, "-1": 0}}, "ground_state": {"method": "r²SCAN", "program": "our DFT code", "energy_above_hull_meV_per_atom": 2, "magnetic_order": "none"}, "notes_on_the_results": {"notes": ["Aligned by the mean electrostatic potential, HSE06's valence-band top lies 0.39 eV below r²SCAN's, and its conduction-band bottom 0.21 eV above r²SCAN's, whose gap is 1.04 eV with the supercell's settings. Unless it is said below, a deep level stays put while those edges move, so its depth changes by that edge's shift.", "At a charge of −1, it has 2 Ga at 1.87 Å and 2 Ag at 2.25 Å, where S had 2 Ga at 2.31 Å and 2 Ag at 2.52 Å. At a charge of 0, with one unpaired electron and 31% of the atoms' spin on one N, it has 2 Ga at 1.91 Å and 2 Ag at 2.23 Å, where S had 2 Ga at 2.31 Å and 2 Ag at 2.52 Å.", "These energies put the crystal 2 meV per atom above its competing phases of other formulas, which is within the functional's error, so it is taken as level with them, which narrows the chemical potentials' range or fixes them.", "The following capture's numbers are only for information, and aren't settled, since its level may in truth be shallow. At a charge of 0 the defect can capture an electron from the conduction-band bottom, which frees 1.11 eV. The atoms then move, by 2.7 amu^½ Å in mass-weighted distance, and give 0.15 eV to phonons, so the emission peaks at 0.96 eV. Of that relaxation, 0.07 eV is the correction for the cell's size, mostly for the ions' polarisation beyond it. The motion and its forces are only those within the cell. By the forces that set off that motion, the phonons' mean energy is 33 meV, and so the Huang–Rhys factor is 4.4. That makes the band 0.16 eV wide at half its height in the cold, and 0.22 eV at 300 K. The two states' parabolas cross 1.6 eV up, which is the classical barrier to capture without light. Any error in HSE06's gap passes into these energies.", "At a charge of +1 at least one starting structure didn't settle, or rearranged the whole cell, and is left out.", "At a charge of +1, where it isn't stable, the last carriers may be the band's own, which only so small a cell holds near the defect. The depth of the level (0/−1) is nearly all the valence-band top's move to HSE06's and the size correction, so it may in truth be shallow. Only the nearest neighbours are listed, so longer bonds may be left out."]}, "run_times": {"this_property": ["Our DFT code, r²SCAN single point (8 atoms, 60 k-points): 11 s on 4 vCPUs (AMD EPYC).", "Our DFT code, HSE06 single point with band energies (8 atoms, 75 k-points, bands at 1 k-point): 1.7 min on 16 vCPUs (AMD EPYC).", "Our DFT code, r²SCAN single point with band energies (8 atoms, 5×5×5 k-mesh, bands at 4 k-points): 20 s on 4 vCPUs (AMD EPYC).", "Our DFT code, r²SCAN DFPT Γ-point phonons, permittivity and Born charges with their ground state (8 atoms, 135 k-points, 594-point k-mesh for the density and further k-points of its own for the field's response): 5.2 min on 16 vCPUs (AMD EPYC).", "pydefect, finite-size charge corrections, 9 runs: 2 s each on 4 vCPUs (AMD EPYC), summing to 18 s.", "Its runs, timed or not, include those on the perfect crystal, and any on an element, but not those behind its hull of competing phases."]}}